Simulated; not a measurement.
{"formula": "Na2CaSnAs2", "space_group": "Pmc2_1", "property": "Mössbauer parameters", "of": {"nucleus": "119Sn"}, "method": {"name": "r²SCAN+rVV10", "program": "dft", "known_error": "In our tests its isomer shifts missed 27 measured ones by 0.12 mm/s on average, and its splittings were typically a quarter off, and too large for tin(II)."}, "notes": ["The parameters are for atoms at rest. Velocities are for the γ ray of 23.87 keV. The splitting has the sign of eQVzz, for the excited level's tabulated quadrupole moment Q of −132 mb (Stone, IAEA, INDC(NDS)-0833, 2021).", "The isomer shift is against CaSnO₃ or SnO₂, from the density at the nucleus by a straight line that is fitted to the measured shifts of 27 sites. How well it ranks similar crystals hasn't been tested.", "Spin–orbit coupling is left out, which can move the gradients at and beside Sn. In our tests it moved some heavy elements' by next to nothing, and Bi's in Bi₂Se₃ by over half."], "caution": "The crystal's structure or ground state is in some doubt; see the notes after the results.", "structure": {"cell": {"a": 4.077, "b": 8.632, "c": 8.574}, "sites": [["Na", "2a", 0, 0.2042, 0], ["Na", "2b", 0.5, 0.0921, 0.2877], ["Ca", "2a", 0, 0.4369, 0.3949], ["Sn", "2b", 0.5, 0.2616, 0.7038], ["As", "2a", 0, 0.1282, 0.5365], ["As", "2b", 0.5, 0.4362, 0.1265]], "relaxed_in": "r²SCAN+rVV10", "starting_structure": "a calculated one from the Alexandria database"}, "values": {"sites": {"Sn": {"isomer_shift_mm_per_s": 2.35, "quadrupole_splitting_mm_per_s": 1.19, "Vzz_1e21_V_per_m2": -14.1, "asymmetry": 0.32, "Vzz_axis": "at 49° to its shortest bond (to As)"}}}, "ground_state": {"method": "r²SCAN+rVV10", "program": "dft", "energy_above_hull_meV_per_atom": 37, "magnetic_order": "none"}, "notes_on_the_results": {"notes": ["By Löwdin's projections, Sn's valence shell holds 1.56 s and 2.53 p electrons, of which the p orbital along the axis of Vzz holds 1.03 electrons, and the two across it 0.75 each on average. These counts move charge from anions to cations, so they compare only between sites with like neighbours, and to about 0.03 electron. In our tests such counts followed large changes of a gradient, but not always those of about 10%. In a few test crystals an s electron was worth about +3.6 mm/s of shift, and a p electron −0.4.", "The remaining notes are on the crystal's structure and ground state.", "In r²SCAN+rVV10, a gap as narrow as this crystal's is often half the real one, or less."]}, "run_times": {"this_property": ["r²SCAN+rVV10 single point with electric field gradients (12 atoms, 126 k-points): 33 s on 4 vCPUs (Intel Xeon).", "r²SCAN+rVV10 single point (12 atoms, 126 k-points): 47 s on 4 vCPUs (Intel Xeon).", "Together these used 5.3 vCPU-minutes."]}}